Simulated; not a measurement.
{"formula": "Y2ScP3", "space_group": "I4/mmm", "property": "Bader charges", "method": {"name": "r²SCAN, with Bader's analysis of the density", "program": "our DFT code", "known_error": "In our tests on over 100 crystals, our DFT code's and VASP's mean charges of an element differed by 0.01 e in the median, and by about 0.3 e at most, in perchlorates, where our DFT code's match a calculation with all the electrons."}, "notes": ["Sites are numbered by element in the order of the structure's list, and are given only where an element's atoms differ by 0.05 e or more.", "A Bader charge is not an oxidation state: in a salt it's usually smaller, and in an alloy it also counts how the atoms share the space.", "Our own script averages the atoms' charges, and gives any maximum of the density on a bond between two like atoms of a non-metal or metalloid to those atoms.", "Electrons between the atoms, as in an electride, count as an atom's unless the density has a maximum there."], "values": {"mean_charges_e": {"Y": 1.84, "Sc": 1.75, "P": -1.81}, "charges_of_unlike_sites_e": {"P1": -1.77, "P2": -1.83}, "mean_basin_volumes_Å3": {"Y": 14.6, "Sc": 11.4, "P": 29.8}}, "structure": {"cell": {"a": 3.948, "c": 16.673}, "sites": [["Y", "4e", 0, 0, 0.3344], ["Sc", "2a", 0, 0, 0], ["P", "2b", 0, 0, 0.5], ["P", "4e", 0, 0, 0.1624]], "relaxed_in": "r²SCAN", "starting_structure": "a calculated one from the Alexandria database"}, "ground_state": {"method": "r²SCAN", "program": "our DFT code", "energy_above_hull_meV_per_atom": 38, "magnetic_order": "none"}, "run_times": {"this_property": ["Our DFT code, r²SCAN single point with Bader charges (6 atoms, 675 k-points): 15 s on 4 vCPUs (Intel Xeon)."]}}